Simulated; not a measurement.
{"material": "Mg(0001) on SrF₂(110) (fluorite structure)", "family": "metal films on oxides and halides", "design": {"metal": "Mg(0001)", "substrate": "SrF2(110)"}, "interface": "Mg(0001) on SrF₂(110) (fluorite structure)", "metal_structure": "hcp", "model": "A clean film on a clean face, at 0 K. It is strained to a common cell with at least six of its atoms to a layer, and never to a smaller one or a multiple of that, even where the two lattices match, so it usually meets the face at many different sites. The work of adhesion is the work to part them, or twice the metal's surface energy if that is less. The contact angle follows from it by the Young–Dupré equation.", "method": "r²SCAN+rVV10 with PAW at 450 eV, in the DFT code. The learned potential PET-MAD searched for the face's reconstruction and the film's placing, and DFT relaxed the lowest that it found, with the ceramic's lower half held and the film's outer layers rigid. There is no dipole correction. Each material's crystal and surface energy, and an insulator's band edges, were calculated once beforehand, and aren't among this design's timed runs.", "check_against_measurements": {"summary": "The work of adhesion was compared with published wetting, mostly read at second hand (Harding 1970, Ogino 1973, Li 1992, Gladkikh 2015, and others). Nearly all is of liquid drops, whose works were divided by 0.78, the median ratio of the liquids' measured tensions to the calculated surface energies. On 46 pairs, changes were 0.73 J/m² off, against 0.84 for predicting none, but changes of substrate alone were no better than predicting none, and Fe, Co and Ni on silica came out about 1 J/m² too low. So the least change is supported only for a change of metal. A single contact angle, fitted to all pairs, does better, at 0.60. Pairs that reacted in the laboratory were left out, though some are allowed here, such as Ti on MgO. The angle was not scored, and the height and the barrier are unchecked. Three pairs that were found later, on Y₂O₃ and BaTiO₃, were missed by 0.4 to 0.6 J/m², and leave those figures nearly as they are. Only 16 of the listed crystals were compared, so the rest are unchecked, as are films of Sb, Bi and compounds.", "properties": {"work of adhesion": {"bar": "missed, with an error in a change of 0.73 J/m² where at most 0.45 was allowed, and 73% of signs right where 80% were needed", "least_change_taken_as_resolved": "0.8 J/m²"}}, "failed": {"a work of adhesion's change between two substrates": "an error in a change of 0.68 J/m², against a bar of 0.45 and 0.60 for predicting no change"}}, "work_of_adhesion_J_per_m2": 0.4, "work_to_part_J_per_m2": 0.4, "work_to_part_before_sides_relax_J_per_m2": 0.84, "work_to_part_by_PET_MAD_J_per_m2": 0.39, "given_back_as_sides_relax_J_per_m2": {"film": 0.25, "ceramic": 0.18}, "contact_angle_degrees": 113, "metal_surface_energy_J_per_m2": 0.66, "ceramic_surface_energy_mean_of_both_faces_J_per_m2": 0.75, "first_layer_above_highest_ceramic_atom_angstrom": 2.37, "first_layer_to_nearest_ceramic_atom": {"Mg–F": {"least_angstrom": 2.01, "mean_angstrom": 3.2, "film_atoms": 8, "film_atoms_near_the_least": 3, "near_means_within_angstrom": 0.35}, "Mg–Sr": {"least_angstrom": 3.52, "mean_angstrom": 3.65, "film_atoms": 8, "film_atoms_near_the_least": 8, "near_means_within_angstrom": 0.35}}, "in_the_top_angstrom_of_a_cell_of_the_bare_face": "2 F and 1 Sr", "area_angstrom2": 70.5, "film_principal_strains": [0.0451, -0.04], "angle_as_laid_between_film_shortest_in_plane_bond_and_face_shortest_repeat_degrees": 0.0, "k_mesh": [5, 2, 1], "electron_barrier_with_HSE06_edges_eV": 2.25, "ceramic_HSE06_gap_on_its_mesh_eV": 9.11, "barrier_range_over_the_middle_atoms_eV": 0.42, "barrier_definition": "The bulk's HSE06 conduction edge, lined up on the electrostatic potential at the slab's middle atoms, less the slab's r²SCAN+rVV10 Fermi level. The range is the span of those atoms' line-ups. That span is between single sites of a thin, relaxed slab, and isn't the mean's error. In 173 test designs the innermost atoms alone moved the mean by at most about 0.25 eV.", "bulk_HSE06_and_r2SCAN_edges_seconds_on_16_CPUs": 8, "structure_relaxed_by_PET_MAD": {"cell_angstrom": [[0.0, 5.763, 0.0], [-12.226, 0.0, 0.0], [0.0, 0.0, 30.174]], "elements": ["F", "F", "F", "Sr", "Sr", "Sr", "F", "F", "F", "F", "F", "F", "Sr", "Sr", "Sr", "F", "F", "F", "F", "F", "F", "Sr", "Sr", "Sr", "F", "F", "F", "F", "F", "F", "Sr", "Sr", "Sr", "F", "F", "F", "F", "F", "F", "Sr", "Sr", "Sr", "F", "F", "F", "Mg", "Mg", "Mg", "Mg", "Mg", "Mg", "Mg", "Mg", "Mg", "Mg", "Mg", "Mg", "Mg", "Mg", "Mg", "Mg", "Mg", "Mg", "Mg", "Mg", "Mg", "Mg", "Mg", "Mg", "Mg", "Mg", "Mg", "Mg", "Mg", "Mg", "Mg", "Mg"], "positions_angstrom": [[-6.113, 4.409, 5.5], [-2.037, 4.409, 5.5], [-10.188, 4.409, 5.5], [-8.151, 0.003, 5.627], [-4.076, 0.003, 5.627], [-0.001, 0.003, 5.627], [-6.112, 1.361, 5.502], [-2.037, 1.361, 5.502], [-10.187, 1.361, 5.502], [-8.151, 1.444, 7.546], [-4.076, 1.444, 7.546], [-0.001, 1.444, 7.546], [-6.116, 2.885, 7.472], [-2.04, 2.885, 7.472], [-10.191, 2.885, 7.472], [-8.151, 4.322, 7.543], [-4.076, 4.322, 7.543], [-0.001, 4.322, 7.543], [-6.113, 4.322, 9.581], [-2.038, 4.322, 9.581], [-10.188, 4.322, 9.581], [-8.151, 0.0, 9.581], [-4.075, 0.0, 9.581], [0.0, 0.0, 9.581], [-6.113, 1.441, 9.581], [-2.038, 1.441, 9.581], [-10.188, 1.441, 9.581], [-8.15, 1.446, 11.729], [-4.171, 1.441, 11.673], [-12.126, 1.441, 11.674], [-6.108, 2.924, 11.596], [-2.038, 2.822, 11.572], [-10.193, 2.925, 11.594], [-8.15, 4.299, 11.569], [-3.956, 4.337, 11.707], [-12.344, 4.338, 11.707], [-6.083, 4.45, 13.497], [-2.034, 4.492, 14.394], [-10.216, 4.447, 13.497], [-8.15, 5.655, 13.573], [-4.085, 5.808, 13.66], [0.012, 5.809, 13.661], [-6.232, 1.471, 14.168], [-2.035, 1.346, 13.488], [-10.062, 1.461, 14.179], [-6.505, 1.76, 16.116], [-5.079, 4.526, 17.031], [-9.783, 1.753, 16.128], [-8.141, 4.677, 16.988], [-12.72, 1.614, 17.062], [-11.207, 4.526, 17.028], [-15.796, 1.618, 17.06], [-14.26, 4.453, 16.364], [-8.139, 2.677, 19.331], [-6.598, 5.632, 19.499], [-11.171, 2.709, 19.528], [-9.682, 5.632, 19.497], [-14.253, 2.765, 19.475], [-12.741, 5.58, 19.547], [-5.108, 2.71, 19.532], [-15.763, 5.582, 19.546], [-6.613, 1.664, 22.111], [-5.085, 4.546, 22.111], [-9.669, 1.664, 22.111], [-8.141, 4.546, 22.111], [-12.726, 1.664, 22.111], [-11.198, 4.546, 22.111], [-15.782, 1.664, 22.111], [-14.254, 4.546, 22.111], [-8.141, 2.625, 24.674], [-6.613, 5.507, 24.674], [-11.198, 2.625, 24.674], [-9.669, 5.507, 24.674], [-14.254, 2.625, 24.674], [-12.726, 5.507, 24.674], [-5.085, 2.625, 24.674], [-15.782, 5.507, 24.674]]}, "structure_relaxed_by_DFT": {"cell_angstrom": [[0.0, 5.763, 0.0], [-12.226, 0.0, 0.0], [0.0, 0.0, 30.174]], "elements": ["F", "F", "F", "Sr", "Sr", "Sr", "F", "F", "F", "F", "F", "F", "Sr", "Sr", "Sr", "F", "F", "F", "F", "F", "F", "Sr", "Sr", "Sr", "F", "F", "F", "F", "F", "F", "Sr", "Sr", "Sr", "F", "F", "F", "F", "F", "F", "Sr", "Sr", "Sr", "F", "F", "F", "Mg", "Mg", "Mg", "Mg", "Mg", "Mg", "Mg", "Mg", "Mg", "Mg", "Mg", "Mg", "Mg", "Mg", "Mg", "Mg", "Mg", "Mg", "Mg", "Mg", "Mg", "Mg", "Mg", "Mg", "Mg", "Mg", "Mg", "Mg", "Mg", "Mg", "Mg", "Mg"], "positions_angstrom": [[-6.113, 4.409, 5.5], [-2.037, 4.409, 5.5], [-10.188, 4.409, 5.5], [-8.151, 0.003, 5.627], [-4.076, 0.003, 5.627], [-0.001, 0.003, 5.627], [-6.112, 1.361, 5.502], [-2.037, 1.361, 5.502], [-10.187, 1.361, 5.502], [-8.151, 1.444, 7.546], [-4.076, 1.444, 7.546], [-0.001, 1.444, 7.546], [-6.116, 2.885, 7.472], [-2.04, 2.885, 7.472], [-10.191, 2.885, 7.472], [-8.151, 4.322, 7.543], [-4.076, 4.322, 7.543], [-0.001, 4.322, 7.543], [-6.113, 4.322, 9.581], [-2.038, 4.322, 9.581], [-10.188, 4.322, 9.581], [-8.151, 0.0, 9.581], [-4.075, 0.0, 9.581], [0.0, 0.0, 9.581], [-6.113, 1.441, 9.581], [-2.038, 1.441, 9.581], [-10.188, 1.441, 9.581], [-8.152, 1.433, 11.667], [-4.171, 1.445, 11.638], [-12.134, 1.446, 11.637], [-6.113, 2.91, 11.646], [-2.04, 2.841, 11.61], [-10.192, 2.91, 11.646], [-8.153, 4.286, 11.545], [-3.957, 4.343, 11.673], [-12.348, 4.345, 11.672], [-6.085, 4.525, 13.396], [-2.037, 4.456, 14.306], [-10.224, 4.525, 13.397], [-8.154, 5.682, 13.557], [-4.086, 5.822, 13.656], [0.004, 5.825, 13.655], [-6.233, 1.531, 14.047], [-2.041, 1.303, 13.405], [-10.072, 1.53, 14.046], [-6.52, 1.822, 16.043], [-5.082, 4.54, 17.014], [-9.789, 1.827, 16.042], [-8.147, 4.756, 16.956], [-12.717, 1.606, 17.03], [-11.212, 4.546, 17.012], [-15.808, 1.608, 17.028], [-14.26, 4.389, 16.31], [-8.142, 2.697, 19.292], [-6.598, 5.641, 19.478], [-11.17, 2.704, 19.497], [-9.687, 5.641, 19.479], [-14.256, 2.764, 19.436], [-12.75, 5.571, 19.517], [-5.114, 2.704, 19.501], [-15.76, 5.571, 19.514], [-6.612, 1.649, 22.069], [-5.084, 4.531, 22.069], [-9.669, 1.649, 22.069], [-8.141, 4.531, 22.069], [-12.725, 1.649, 22.069], [-11.197, 4.531, 22.069], [-15.782, 1.649, 22.069], [-14.254, 4.531, 22.069], [-8.14, 2.61, 24.632], [-6.612, 5.492, 24.632], [-11.197, 2.61, 24.632], [-9.669, 5.492, 24.632], [-14.254, 2.61, 24.632], [-12.725, 5.492, 24.632], [-5.084, 2.61, 24.632], [-15.782, 5.492, 24.632]]}, "notes_on_the_results": {"warnings": ["The ceramic's top, from which the height is taken, is at its highest F, and 0.65 Å above the bare face's. Of the atoms in its outer 1 Å, 3 of 6 F have risen by 0.39 to 0.65 Å, 2 of 3 Sr have risen by 0.12 Å and 3 of 6 F have sunk by 0.25 to 0.26 Å. The rest have kept their heights within 0.1 Å."]}, "run_times": ["search of a film's placings with PET-MAD (77 atoms): 59 s on 16 vCPUs (AMD EPYC).", "r²SCAN+rVV10 relaxation of a slab, 5 runs (32 to 77 atoms): 23 to 394 s each on 16 vCPUs (AMD EPYC, Intel Xeon).", "r²SCAN+rVV10 levels of a slab (77 atoms): 48 s on 16 vCPUs (AMD EPYC)."]}